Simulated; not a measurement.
{"formula": "HoB2C2", "space_group": "P4/mbm", "property": "Seebeck coefficient against doping and temperature", "of": {"carriers": "holes"}, "method": {"name": "Boltzmann equation at a constant relaxation time, on r²SCAN's bands with spin–orbit coupling", "program": "VASP 6.6.1 and BoltzTraP2 26.3.1", "known_error": "In our tests on six undoped semimetals at 300 K, it had the wrong sign in four, and missed the measured coefficients by 9 to 177 μV/K. In later tests with our DFT code on ScAs and WSi₂, whose bands overlap by over 1 eV, it had the right signs, and missed their small coefficients by up to 7 μV/K. Our only test on a doped crystal whose bands overlap by over 0.1 eV in r²SCAN was Cu₃SbSe₄, which is really a semiconductor, and there it missed measured coefficients by up to 340 μV/K."}, "notes": ["The bands are VASP's, with its own PAW files, since our DFT code can't give spin–orbit coupling with the PAW files that we made to hold 4f in the core. So their gap without the coupling can differ from the ground state's.", "Each mass is that of one parabolic band with as many holes and the same conductivity or Seebeck coefficient. Those are of the holes alone, and count the undoped crystal's own among them.", "The values without an axis are for grains of all orientations side by side.", "While one sign of carrier conducts, the coefficient depends on how the relaxation time changes with energy, and not on its length. The second set of values has scattering in proportion to the density of states, which in doped crystals missed measurements by more, nearly always falling short, and sometimes had the wrong sign. Among undoped semimetals it had the measured sign in CoSi, NbP, NbAs, TaAs and ScAs, but on r²SCAN's bands not in Fe₂VAl.", "Doping only moves the Fermi level in the static crystal's bands, which is crude at 10²¹ per cm³. Phonon drag and polarons are left out, and whether the crystal can be so doped or so heated isn't calculated.", "The remaining notes are on the crystal's structure and ground state.", "Ho is calculated as trivalent, with its 4f electrons held in the core, so their moment and levels are left out. Its PAW file is pslibrary's, regenerated with an added f projector that was set by agreement with VASP."], "caution": "Some of these results are doubtful; see the notes after them.", "values": {"net_doping_per_cm3": [1e+18, 1e+19, 1e+20, 1e+21], "seebeck_coefficient_microvolt_per_K": {"300 K": [-5, -5, -5, -7], "600 K": [-10, -10, -10, -11], "900 K": [-13, -13, -13, -14]}, "seebeck_coefficient_with_scattering_by_density_of_states_microvolt_per_K": {"300 K": [-5, -5, -5, -3], "600 K": [-4, -4, -4, 0], "900 K": [-3, -3, -2, 1]}, "seebeck_coefficient_by_axis_microvolt_per_K": {"a": {"300 K": [-2, -2, -2, -2], "600 K": [-3, -3, -3, -4], "900 K": [-5, -5, -6, -6]}, "c": {"300 K": [-12, -12, -12, -17], "600 K": [-23, -23, -23, -27], "900 K": [-29, -29, -30, -32]}}, "conductivity_over_relaxation_time_1e18_per_ohm_m_s": {"300 K": [570, 570, 570, 550], "600 K": [570, 570, 570, 550], "900 K": [570, 570, 560, 540]}, "conductivity_over_relaxation_time_by_axis_1e18_per_ohm_m_s": {"a": {"300 K": [570, 570, 570, 570], "600 K": [570, 570, 570, 560], "900 K": [570, 570, 570, 560]}, "c": {"300 K": [580, 580, 570, 510], "600 K": [570, 570, 560, 510], "900 K": [560, 560, 550, 510]}}, "undoped_seebeck_coefficient_microvolt_per_K": {"300 K": -5, "600 K": -10, "900 K": -13}, "undoped_seebeck_coefficient_with_scattering_by_density_of_states_microvolt_per_K": {"300 K": -5, "600 K": -4, "900 K": -3}, "undoped_seebeck_coefficient_by_axis_microvolt_per_K": {"a": {"300 K": -2, "600 K": -3, "900 K": -5}, "c": {"300 K": -12, "600 K": -23, "900 K": -29}}, "undoped_conductivity_over_relaxation_time_1e18_per_ohm_m_s": {"300 K": 570, "600 K": 570, "900 K": 570}, "undoped_conductivity_over_relaxation_time_by_axis_1e18_per_ohm_m_s": {"a": {"300 K": 570, "600 K": 570, "900 K": 570}, "c": {"300 K": 580, "600 K": 570, "900 K": 560}}, "undoped_carriers_of_each_sign_per_cm3": {"300 K": 3.5e+21, "600 K": 3.5e+21, "900 K": 3.6e+21}, "fermi_level_below_the_valence_band_top_eV": {"300 K": [0.85, 0.85, 0.86, 0.91], "600 K": [0.85, 0.85, 0.86, 0.91], "900 K": [0.86, 0.86, 0.86, 0.92]}, "conductivity_mass_in_electron_masses": {"300 K": [0.39, 0.39, 0.4, 0.43], "600 K": [0.4, 0.4, 0.4, 0.44], "900 K": [0.41, 0.41, 0.41, 0.45]}, "seebeck_mass_in_electron_masses": {"300 K": [0.42, 0.42, 0.41, 0.36], "600 K": [0.42, 0.42, 0.41, 0.37], "900 K": [0.43, 0.43, 0.43, 0.4]}, "overlap_of_these_bands_eV": 2.41}, "structure": {"cell": {"a": 5.324, "c": 3.531}, "sites": [["Ho", "2a", 0, 0, 0], ["B", "4h", 0.1362, 0.6362, 0.5], ["C", "4h", 0.3377, 0.8377, 0.5]], "relaxed_in": "r²SCAN", "starting_structure": "a measured one from the Crystallography Open Database"}, "ground_state": {"method": "r²SCAN", "program": "our DFT code", "energy_above_hull_meV_per_atom": 0, "magnetic_order_without_4f_moments": "none"}, "notes_on_the_results": {"notes": ["The undoped crystal's own electrons and holes change the coefficient by 10 μV/K or more up to 10²¹ per cm³ at 300 K, up to 10²¹ at 600 K and up to 10²¹ at 900 K, and the second set's often at heavier doping and lower temperature too. Those values, of which some even have their sign reversed, hang on the overlap, and on giving electrons and holes the same relaxation time. r²SCAN can close a real gap. In our DFT code and without spin–orbit coupling, HSE06 gives these bands no gap.", "The bands have an overlap of 2.41 eV, against an overlap of 2.42 eV without spin–orbit coupling. A narrow gap or an overlap can change much with the method, and these results with it. The 4f electrons of Ho are held in the core. That leaves out their moments, which would scatter the carriers, and their levels, which may lie in the gap and trap them.", "Within 0.3 eV of their top, the valence bands have maxima at a point near k = (0.5, 0.5, 0.24) (2 valleys) and at a point near k = (0.5, 0, 0.12) (4 valleys, 0.03 eV lower). Here k is in the reciprocal axes of the conventional cell. Valleys with a barrier of under 15 meV between them count as one.", "BoltzTraP2 interpolated the bands from 775 k-points that symmetry leaves distinct, and misses further points in and around the overlap by about 7 meV.", "If the real crystal has a gap, even HSE06 may leave it too narrow or closed, since the structure was relaxed without one, which can move the bonds that set it.", "The undoped values hang on the overlap, and the coefficient above all on the assumption that electrons and holes have the same relaxation time.", "No doping that was calculated gives the coefficient the carriers' own sign, so they have no power factor."]}, "run_times": {"this_property": ["VASP, r²SCAN single point, 2 runs (10 atoms): 22 s (48 k-points, light settings) and 1.7 min (448 k-points) on 4 vCPUs (Intel Xeon).", "VASP, r²SCAN single point with band energies (10 atoms, 432 k-points, bands at 128 k-points): 3.2 min on 4 vCPUs (Intel Xeon).", "VASP, r²SCAN+SOC single point with band energies, 4 runs (10 atoms, 504 k-points): from 7.4 min (bands at 48 k-points) to 18 min (bands at 255 k-points) on 16 vCPUs, summing to 55 min.", "BoltzTraP2, band interpolation and Boltzmann transport (10 atoms, 16 bands, 775 irreducible k-points): 36 s on 4 vCPUs (AMD EPYC).", "BoltzTraP2, band interpolation and search for valleys (10 atoms, 16 bands, 775 irreducible k-points): 27 s on 4 vCPUs (AMD EPYC).", "Together these used 15 vCPU-hours."]}}